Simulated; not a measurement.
{"formula": "In2O(TeO3)2", "space_group": "C2/c", "property": "Bader charges", "method": {"name": "r²SCAN, with Bader's analysis of the density", "program": "our DFT code", "known_error": "In our tests on over 100 crystals, our DFT code's and VASP's mean charges of an element differed by 0.01 e in the median, and by about 0.3 e at most, in perchlorates, where our DFT code's match a calculation with all the electrons."}, "notes": ["Sites are numbered by element in the order of the structure's list, and are given only where an element's atoms differ by 0.05 e or more.", "A Bader charge is not an oxidation state: in a salt it's usually smaller, and in an alloy it also counts how the atoms share the space.", "Our own script averages the atoms' charges, and gives any maximum of the density on a bond between two like atoms of a non-metal or metalloid to those atoms.", "The values leave out spin–orbit coupling.", "The remaining notes are on the crystal's structure and ground state.", "The gap in r²SCAN is typically 20 to 30% too narrow, by our tests."], "structure": {"cell": {"a": 9.394, "b": 8.201, "c": 9.957, "beta": 115.02}, "sites": [["In", "8f", 0.1326, 0.0752, 0.441], ["Te", "8f", 0.214, 0.2536, 0.8015], ["O", "4e", 0, 0.9272, 0.25], ["O", "8f", 0.0991, 0.1209, 0.0789], ["O", "8f", 0.1913, 0.4264, 0.0791], ["O", "8f", 0.2237, 0.2874, 0.3573]], "relaxed_in": "r²SCAN", "starting_structure": "a calculated one from the Alexandria database"}, "values": {"mean_charges_e": {"In": 2.0, "Te": 2.35, "O": -1.24}, "charges_of_unlike_sites_e": {"O1": -1.26, "O2": -1.28, "O3": -1.2, "O4": -1.24}, "mean_basin_volumes_Å3": {"In": 12.3, "Te": 19.3, "O": 15.4}}, "ground_state": {"method": "r²SCAN", "program": "our DFT code", "energy_above_hull_meV_per_atom": 96, "magnetic_order": "none"}, "run_times": {"this_property": ["Our DFT code, r²SCAN single point with Bader charges (22 atoms, 120 k-points): 16 s on 16 vCPUs (AMD EPYC)."]}}